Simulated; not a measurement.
{"formula": "Sc6Ni2As", "space_group": "Immm", "property": "relaxed structure and formation energy", "method": {"name": "r²SCAN", "program": "dft", "known_error": "On alloys and other crystals with few anions or none in our tests, it missed measured formation enthalpies by 0.05 eV per atom and volumes by 1.5% on average. Its competing phases and elements may have used any of our builds. Put on one zero, their energies agreed within 0.13 meV per atom in nine of ten, but about one magnetic run in fifty ended in another state."}, "notes": ["A learned potential took the relaxation's first steps, and DFT finished it. No distortion of lower symmetry was looked for, except any that an order of spins or orbitals brings, so the crystal may be unstable against one.", "The hull is built from a list of measured and predicted phases of these elements, in the same method. Most of those were relaxed by a learned potential and then loosely by DFT, which in a few left the potential's cell as it was.", "In our tests the cohesive energies of 22 transition metals missed by 0.4 eV per atom on average, and a compound carries its elements' errors in proportion.", "The states at the Fermi level are averaged over about 0.1 eV.", "A label such as Sc1 counts that element's sites, in the structure's order.", "The formation energy is relative to hcp Sc (ferromagnetic in r²SCAN, unlike the real metal; the moments lower that metal by about 40 meV per Sc atom), ferromagnetic fcc Ni and black As (not its usual form).", "Our list of phases has no other structure of this formula, so none was compared."], "caution": "Some of these results are doubtful; see the notes after them.", "structure": {"cell": {"a": 8.582, "b": 8.842, "c": 9.305}, "sites": [["Sc", "8l", 0, 0.2986, 0.2258], ["Sc", "8m", 0.1968, 0, 0.1713], ["Sc", "8n", 0.2931, 0.3196, 0], ["Ni", "4g", 0, 0.1478, 0], ["Ni", "4i", 0, 0, 0.3684], ["As", "2b", 0, 0.5, 0.5], ["As", "2d", 0.5, 0, 0.5]], "relaxed_in": "r²SCAN", "before_relaxation": {"source": "a calculated one from the Alexandria database", "space_group": "Immm", "cell": {"a": 8.602, "b": 8.861, "c": 9.349}, "sites": [["Sc", "8l", 0, 0.3005, 0.2303], ["Sc", "8m", 0.1966, 0, 0.1715], ["Sc", "8n", 0.2892, 0.3188, 0], ["Ni", "4g", 0, 0.151, 0], ["Ni", "4i", 0, 0, 0.3697], ["As", "2b", 0, 0.5, 0.5], ["As", "2d", 0.5, 0, 0.5]]}}, "values": {"formation_energy_eV_per_atom": -0.506, "energy_above_hull_meV_per_atom": 87, "cohesive_energy_eV_per_atom": 4.54, "band_gap_eV": 0.0, "states_at_fermi_level_per_eV_per_atom": 0.82, "unenhanced_sommerfeld_coefficient_mJ_per_K2_per_mol_of_atoms": 1.92, "density_g_per_cm3": 4.35, "volume_Å3_per_atom": 19.61, "magnetic_order": "ferromagnetic", "kind_of_order_is_decided_in_this_method": false, "net_moment_μB_per_formula_unit": 0.41, "dimensions_of_bonding": 3, "is_polar": false, "nearest_neighbours_Å": {"Ni–Ni": 2.45, "Sc–Ni": 2.49, "Sc–As": 2.75}, "neighbours": {"Sc1": "2 Ni at 2.49 and 2.95 Å, 2 As at 2.75 and 3.11 Å and 9 Sc at 3.17 to 3.56 Å", "Sc2": "3 Ni (1 at 2.49 and 2 at 2.66 Å), 1 As at 3.05 Å and 10 Sc at 3.17 to 3.45 Å", "Sc3": "3 Ni (2 at 2.68 and 1 at 2.94 Å), 2 As at 2.98 and 3.34 Å and 10 Sc at 3.19 to 3.55 Å", "Ni1": "8 Sc (2 at 2.49, 4 at 2.66 and 2 at 2.94 Å), 1 Ni at 2.61 Å and 1 As at 3.11 Å", "Ni2": "1 Ni at 2.45 Å and 8 Sc (2 at 2.49, 4 at 2.68 and 2 at 2.95 Å)", "As1": "12 Sc (4 at 3.05, 4 at 3.11 and 4 at 3.34 Å) [AsSc₁₂ icosahedron]", "As2": "8 Sc (4 at 2.75 and 4 at 2.98 Å) and 2 Ni at 3.11 Å [AsSc₈ cube]"}, "lowest_mixture_of_other_formulas": [{"formula": "Sc2Ni", "space_group": "Pnma", "share_of_atoms": 0.556, "formation_energy_eV_per_atom": -0.337, "structure_is_by_analogy": true}, {"formula": "Sc5As3", "space_group": "Pnma", "share_of_atoms": 0.296, "formation_energy_eV_per_atom": -1.244, "structure_is_from": "the Materials Project"}, {"formula": "Sc3Ni", "space_group": "Pnma", "share_of_atoms": 0.148, "formation_energy_eV_per_atom": -0.257, "structure_is_by_analogy": true}], "energy_above_that_mixture_meV_per_atom": 87}, "notes_on_the_results": {"notes": ["The magnetic order is undecided, since the lowest states are too close to rank with confidence. DFT often gives a metal weak moments that the real one lacks, so this one's may not be real."]}, "run_times": {"relaxation_and_ground_state": ["The learned potential PET-OMat, first guess at the structure, which DFT may not use (18 atoms): 9 s on 4 vCPUs (Intel Xeon).", "r²SCAN single point, 2 runs (18 atoms): 24 s (96 k-points, light settings) and 34 s (3×3×3 k-mesh, spin-polarised) on 4 vCPUs (Intel Xeon).", "r²SCAN single point, 11 runs: from 12 s (18 atoms, 96 k-points, spin-polarised, light settings) to 3.6 min (36 atoms, 48 k-points, spin-polarised, light settings) on 16 vCPUs (Intel Xeon), summing to 9.0 min.", "r²SCAN relaxation, 2 runs (18 atoms, 108 k-points): 25 s (5 steps) and 56 s (spin-polarised, 7 steps) on 16 vCPUs (Intel Xeon).", "r²SCAN single point with band energies (18 atoms, 256 k-points, bands at 153 k-points, spin-polarised): 1.7 min on 16 vCPUs (Intel Xeon).", "Together these used 3.3 vCPU-hours."]}}